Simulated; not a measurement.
{"formula": "C17H13FO4S", "space_group": "P-1", "property": "effective masses", "method": {"name": "r²SCAN+rVV10 without spin–orbit coupling or phonons, as the bare bands' conductivity masses, averaged over each edge's carriers at 300 K", "program": "The DFT code and BoltzTraP2 26.3.1"}, "notes": ["A carrier's mass is the harmonic mean over directions.", "The distance to the next band is the least at one k-point, among the states within 0.1 eV of the edge.", "A density-of-states mass gives the effective density of states at 300 K, and can lie under the conductivity mass where a band isn't parabolic.", "Values are capped at 50 mₑ. A heavier mass is only rough, and the interpolation's noise can make it far too light.", "Coordinates of k are in the reciprocal axes of the conventional cell.", "The remaining notes are on the crystal's structure and ground state.", "In a crystal of molecules, the gap in r²SCAN+rVV10 was typically 35 to 45% narrower than by G₀W₀ in our tests."], "values": {"electron_mass_mₑ": 7.9, "electron_masses_by_direction_mₑ": {"at 14° from [110]": 4.9, "at 5° from [1−10]": 9.6, "at 3° from the normal to the ab plane": 14}, "electron_density_of_states_mass_mₑ": 5.0, "effective_density_of_conduction_states_at_300_K_per_cm3": 2.8e+20, "conduction_bottom_at": "Γ", "distance_to_the_next_conduction_band_eV": 0.17, "hole_mass_mₑ": 7.3, "hole_masses_by_direction_mₑ": {"at 4° from a": 4.0, "at 10° from [111]": 7.2, "at 10° from [01−1]": "over 50"}, "hole_density_of_states_mass_mₑ": 5.6, "effective_density_of_valence_states_at_300_K_per_cm3": 3.3e+20, "valence_top_at": "zone-boundary point k = (0.5, −0.5, 0)", "distance_to_the_next_valence_band_eV": 0.28}, "structure": {"cell": {"a": 6.966, "b": 9.469, "c": 10.525, "alpha": 92.81, "beta": 96.46, "gamma": 104.61}, "sites": [["C", "2i", 0.0964, 0.3706, 0.3945], ["C", "2i", 0.1689, 0.748, 0.312], ["C", "2i", 0.1946, 0.0958, 0.8586], ["C", "2i", 0.2008, 0.7392, 0.1856], ["C", "2i", 0.2099, 0.0411, 0.7367], ["C", "2i", 0.2349, 0.6609, 0.9876], ["C", "2i", 0.229, 0.8902, 0.3692], ["C", "2i", 0.2437, 0.3592, 0.3013], ["C", "2i", 0.2529, 0.2456, 0.8875], ["C", "2i", 0.2797, 0.1358, 0.6436], ["C", "2i", 0.2894, 0.0765, 0.5158], ["C", "2i", 0.2865, 0.8613, 0.122], ["C", "2i", 0.3155, 0.0144, 0.3084], ["C", "2i", 0.3262, 0.3428, 0.7999], ["C", "2i", 0.3377, 0.2868, 0.6777], ["C", "2i", 0.3475, 0.0015, 0.179], ["C", "2i", 0.3537, 0.1337, 0.4053], ["H", "2i", 0.0394, 0.6104, 0.6564], ["H", "2i", 0.0504, 0.2691, 0.4407], ["H", "2i", 0.1001, 0.6546, 0.3612], ["H", "2i", 0.122, 0.6196, 0.905], ["H", "2i", 0.1608, 0.4598, 0.4689], ["H", "2i", 0.1405, 0.0232, 0.9304], ["H", "2i", 0.1706, 0.9238, 0.714], ["H", "2i", 0.1815, 0.2736, 0.2236], ["H", "2i", 0.3004, 0.4624, 0.2591], ["H", "2i", 0.3675, 0.6199, 0.9822], ["H", "2i", 0.3676, 0.46, 0.8239], ["H", "2i", 0.392, 0.3624, 0.6079], ["H", "2i", 0.4199, 0.094, 0.1299], ["O", "2i", 0.1512, 0.6167, 0.1027], ["O", "2i", 0.2121, 0.9278, 0.4933], ["O", "2i", 0.2924, 0.8172, -0.0031], ["O", "2i", 0.3982, 0.6853, 0.7215], ["S", "2i", 0.4678, 0.3173, 0.3799], ["F", "2i", 0.2364, 0.3, 1.006]], "relaxed_in": "r²SCAN+rVV10", "starting_structure": "a measured one from the Crystallography Open Database"}, "ground_state": {"method": "r²SCAN+rVV10", "program": "dft", "energy_above_hull_meV_per_atom": 278, "magnetic_order": "none"}, "notes_on_the_results": {"notes": ["Holes, whose edge lies at the zone-boundary point k = (0.5, −0.5, 0): 3.97 mₑ at 4° from a, 7.22 at 10° from [111] and 51 at 10° from [01−1], with a harmonic mean of 7.33. Their density-of-states mass, with all bands and valleys, is 5.62 mₑ. At the edge's own wavevector, the next band lies 0.57 eV lower. Among the states within 0.1 eV of the edge, that vertical distance falls to about 0.28 eV.", "The remaining notes are on the crystal's structure and ground state.", "Its volume ends 5% smaller than in the measured structure from which it began. The calculation leaves out thermal and zero-point expansion."], "on_the_method": {"known_error": "We have no test on crystals of molecules or on bands as narrow as its electrons' and holes', whose masses depend strongly on the functional, and whose real carriers often hop as small polarons."}}, "run_times": {"this_property": ["r²SCAN+rVV10 single point with band energies, 5 runs (72 atoms, 18 k-points): from 26 s (bands at 33 k-points) to 2.2 min (bands at 320 k-points) on 16 vCPUs (Intel Xeon), summing to 7.7 min.", "BoltzTraP2, band interpolation and Boltzmann transport (72 atoms, 4 bands, 346 irreducible k-points): 3 s on 4 vCPUs (AMD EPYC).", "Together these used 2.1 vCPU-hours."]}}